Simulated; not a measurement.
{"formula": "MgBe2Se3", "space_group": "Cc", "property": "lattice thermal conductivity", "of": {"temperature_K": 600}, "method": {"name": "the phonons' Boltzmann equation with three-phonon, four-phonon and isotope scattering, and wave-like tunnelling between branches, on forces from r²SCAN", "program": "The DFT code, phono3py 4.13 and FourPhonon 1.3, with our own scripts for the force constants", "known_error": "In our test of r²SCAN near 300 K on 44 crystals that are bonded in three dimensions, it lay typically 13% above single crystals' measured values and 50% above polycrystals', and one in ten was off by a factor of 2."}, "notes": ["Mg and Be are ordered here on sites with like surroundings, over which a real sample may mix them at random. The conductivity is the ordered model's. Scattering by disorder is left out, so the disordered alloy's may be several times lower, above all where it mixes unlike masses.", "The conductivity is a mean over directions, for the perfect lattice as it is at 0 K, whether or not that survives to this temperature.", "The force constants were fitted to the forces in 142 randomly displaced supercells, with Born charges found by perturbation theory with r²SCAN.", "The strongest bonds set the cubic forces' share, which says little of a loosely held atom.", "The carriers' medians are weighted by the heat that each mode carries, and that of the free path needn't be the product of the other two. These medians follow whichever modes still carry the heat, so more scattering can raise them.", "Branches are counted from the lowest at each wavevector.", "The phonons' mesh has 810 wavevectors, and a listed mode's share of the heat is that of all its equivalent wavevectors together. The modes nearest Γ also stand for the longer waves that the mesh misses, so their shares, and those of the lowest frequencies, depend on the mesh.", "Tunnelling between branches is in the conductivity, and is left out of the shares of the heat and of the medians.", "The grains' walls are taken to scatter every phonon. The values by axis within one grain have the bulk crystal's tunnelling.", "An element's sites are numbered in the order in which the structure lists them.", "Wavevectors q are in the reciprocal axes of the conventional cell.", "The remaining notes are on the crystal's structure and ground state.", "The gap in r²SCAN is typically 20 to 30% too narrow, by our tests."], "values": {"conductivity_W_per_m_K": 8.7, "conductivity_by_axis_W_per_m_K": {"a": 8.9, "b": 8.5, "c": 8.7}, "isotopically_pure_conductivity_W_per_m_K": 9.1, "conductivity_in_100_nm_grains_W_per_m_K": 5.3, "conductivity_by_axis_within_one_100_nm_grain_W_per_m_K": {"a": 5.5, "b": 5.1, "c": 5.4}, "frequency_below_which_heat_is_carried_in_100_nm_grains_cm-1": {"50%": 75, "90%": 157}, "percent_of_heat_by_the_lowest_three_branches_in_100_nm_grains": 55, "lattice_thermal_diffusivity_mm2_per_s": 4.4, "isochoric_heat_capacity_MJ_per_m3_K": 1.99, "heat_carriers": {"median_free_path_nm": 61, "median_speed_km_per_s": 2.7, "median_lifetime_ps": 20, "percent_of_heat_capacity_that_carries_half_the_heat": 1.3}, "frequency_below_which_heat_is_carried_cm-1": {"50%": 58, "90%": 148}, "percent_of_heat_by_frequency_cm-1": {"0 to 20": 5, "20 to 40": 22, "40 to 60": 25, "60 to 80": 17, "80 to 100": 6, "100 to 120": 4, "120 to 140": 6, "140 to 160": 9, "160 to 180": 4, "over 180": 2}, "percent_of_heat_by_branch": {"1": 28, "2": 22, "3": 20, "4": 3, "5": 2, "6": 1, "7 to 36": 23}, "modes_that_carry_the_most_heat": [{"branch": 3, "at": "q = (0, 1/5, 0)", "equivalent_wavevectors": 2, "frequency_cm-1": 32, "speed_km_per_s": 5.5, "lifetime_ps": 67, "percent_of_heat": 1.9}, {"branch": 3, "at": "q = (0, 1/5, 1/9)", "equivalent_wavevectors": 4, "frequency_cm-1": 44, "speed_km_per_s": 5.3, "lifetime_ps": 42, "percent_of_heat": 1.9}, {"branch": 3, "at": "q = (1/9, 1/5, 0)", "equivalent_wavevectors": 4, "frequency_cm-1": 45, "speed_km_per_s": 5.3, "lifetime_ps": 39, "percent_of_heat": 1.8}, {"branch": 1, "at": "q = (1/9, 1/5, 0)", "equivalent_wavevectors": 4, "frequency_cm-1": 24, "speed_km_per_s": 3.3, "lifetime_ps": 86, "percent_of_heat": 1.5}, {"branch": 3, "at": "q = (1/9, 0, 0)", "equivalent_wavevectors": 2, "frequency_cm-1": 35, "speed_km_per_s": 5.8, "lifetime_ps": 44, "percent_of_heat": 1.3}, {"branch": 3, "at": "q = (1/9, 0, −1/9)", "equivalent_wavevectors": 2, "frequency_cm-1": 34, "speed_km_per_s": 4.8, "lifetime_ps": 58, "percent_of_heat": 1.3}, {"branch": 2, "at": "q = (0, 0, 1/9)", "equivalent_wavevectors": 2, "frequency_cm-1": 18, "speed_km_per_s": 3.0, "lifetime_ps": 160, "percent_of_heat": 1.3}, {"branch": 3, "at": "q = (1/9, 1/5, −1/9)", "equivalent_wavevectors": 4, "frequency_cm-1": 51, "speed_km_per_s": 5.5, "lifetime_ps": 25, "percent_of_heat": 1.2}], "heat_capacity_weighted_anharmonic_linewidth_percent_of_frequency": 1.7, "cubic_forces_at_classical_thermal_displacements_percent_of_harmonic": 25, "four_phonon_percent_of_heat_carrying_phonons_scattering": 13, "tunnelling_percent_of_conductivity": 3}, "structure": {"cell": {"a": 6.624, "b": 11.589, "c": 6.565, "beta": 108.44}, "sites": [["Mg", "4a", 0, 0.0877, 0], ["Be", "4a", 0.0024, 0.4167, 0.9946], ["Be", "4a", 0.4961, 0.2431, 0.9937], ["Se", "4a", 0.3549, 0.3986, 0.0964], ["Se", "4a", 0.3594, 0.2315, 0.6274], ["Se", "4a", 0.4054, 0.0803, 0.1305]], "relaxed_in": "r²SCAN", "starting_structure": "a calculated one from the Alexandria database"}, "ground_state": {"method": "r²SCAN", "program": "dft", "energy_above_hull_meV_per_atom": 51, "magnetic_order": "none"}, "notes_on_the_results": {"notes": ["The conductivity would be 16% higher without four-phonon scattering, and 1% lower in the relaxation-time approximation.", "Our own correction for the longest sound waves, which phono3py's mesh samples poorly, gives 10% of the conductivity.", "Tunnelling isn't calculated again for the mean values without four-phonon scattering, with one isotope of each element and in grains, but is held at 0.27 W/(m K).", "By the fitted force constants, the lowest optical mode at Γ is 81 cm⁻¹, moving the atoms mostly along a, with 82% of its kinetic energy on Se (38% on Se3 and 27% on Se1) and 15% on Mg; and the lowest mode of the waves that double the cell, at q = (0, 0, 1/2), is 58 cm⁻¹, moving the atoms mostly along a, with 83% of its kinetic energy on Se (32% on Se1 and 26% on Se2) and 12% on Mg.", "A separate calculation of its harmonic spectrum, by frozen waves, found no imaginary mode at its own wavevectors."]}, "run_times": {"this_property": ["Drawing of randomly displaced supercells: 2 s on 4 vCPUs (AMD EPYC).", "r²SCAN single point, 132 runs: from 9 s (60 atoms, 4 k-points) to 41 s (60 atoms, 2×2×2 k-mesh) on 16 vCPUs (AMD EPYC), summing to 33 min.", "r²SCAN single point, 14 runs (36 atoms): from 19 s (2×2×2 k-mesh) to 29 s (9 k-points) on 4 vCPUs (AMD EPYC), summing to 6.0 min.", "r²SCAN DFPT permittivity and Born charges with their ground state (12 atoms, 36 k-points, further k-points of its own for the field's response): 27 s on 16 vCPUs (AMD EPYC).", "phono3py and FourPhonon, phonon Boltzmann transport with three-phonon scattering and randomly sampled four-phonon processes, after a fit of force constants to given forces (12 atoms, 810 three-phonon q-points): 9.2 min on 16 vCPUs (Intel Xeon).", "Together these used 12 vCPU-hours."]}}